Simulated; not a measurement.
{"formula": "BaCu2GaAl2", "space_group": "Cmcm", "property": "electric field gradients and quadrupole couplings", "method": {"name": "r²SCAN", "program": "dft", "known_error": "In our tests on 74 crystals, 83 quadrupole couplings of various elements lay typically 10% from the measured ones, and within 25% four times in five, though small ones can be far off."}, "notes": ["The gradients are for atoms at rest. Vzz is the tensor's principal value of largest size. A coupling is the size of eQVzz/h, for the isotope's tabulated quadrupole moment Q (Stone, IAEA, INDC(NDS)-0833, 2021)."], "caution": "Some of these results are doubtful; see the notes after them.", "structure": {"cell": {"a": 10.864, "b": 8.089, "c": 5.175}, "sites": [["Ba", "4c", 0, 0.1529, 0.25], ["Cu", "8e", 0.3004, 0, 0], ["Ga", "4c", 0, 0.5799, 0.25], ["Al", "8g", 0.2018, 0.7701, 0.25]], "relaxed_in": "r²SCAN", "starting_structure": "a calculated one from the Open Quantum Materials Database"}, "values": {"sites": {"Ba": {"Vzz_1e21_V_per_m2": -10.2, "asymmetry": 0.02, "isotope": "137Ba", "quadrupole_coupling_size_MHz": 58.5, "highest_NQR_line_MHz": 29.2}, "Cu": {"Vzz_1e21_V_per_m2": -1.66, "asymmetry": 0.54, "Vzz_axis": "at 47° to its shortest bond (to Al)", "isotope": "63Cu", "quadrupole_coupling_size_MHz": 8.83, "highest_NQR_line_MHz": 4.63}, "Ga": {"Vzz_1e21_V_per_m2": -3.88, "asymmetry": 0.35, "isotope": "69Ga", "quadrupole_coupling_size_MHz": 16.0, "highest_NQR_line_MHz": 8.18}, "Al": {"Vzz_1e21_V_per_m2": 2.27, "asymmetry": 0.63, "isotope": "27Al", "quadrupole_coupling_size_MHz": 8.03, "highest_NQR_line_MHz": 2.26}}}, "ground_state": {"method": "r²SCAN", "program": "dft", "energy_above_hull_meV_per_atom": 33, "magnetic_order": "none"}, "notes_on_the_results": {"notes": ["At Cu, a coarser mesh of k-points changes the gradient by 10%.", "By Löwdin's projections, Cu's d orbitals hold 9.71 electrons, and dxy + dx²−y² − (dxz + dyz)/2 − dz² is −0.01, with z along the axis of Vzz. These counts move charge from anions to cations, so they compare only between sites with like neighbours, and to about 0.03 electron. A positive imbalance makes Vzz more positive, but uneven p orbitals, which aren't counted, often outweigh it.", "At Ba, Ga and Al, a coarser mesh of k-points may change the gradient by up to a quarter, or by 0.04 × 10²¹ V/m² where it is small."]}, "run_times": {"this_property": ["r²SCAN single point with electric field gradients (12 atoms, 768 k-points): 16 s on 16 vCPUs (AMD EPYC).", "r²SCAN single point with electric field gradients (12 atoms, 360 k-points): 30 s on 4 vCPUs (AMD EPYC).", "r²SCAN single point (12 atoms, 360 k-points): 45 s on 4 vCPUs (AMD EPYC).", "Together these used 9.3 vCPU-minutes."]}}